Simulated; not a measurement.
{"formula": "Y6RuBi2", "space_group": "P-62m", "property": "Bader charges", "method": {"name": "r²SCAN+rVV10, with Bader's analysis of the density", "program": "our DFT code", "known_error": "In our tests on over 100 crystals, our DFT code's and VASP's mean charges of an element differed by 0.01 e in the median, and by about 0.3 e at most, in perchlorates, where our DFT code's match a calculation with all the electrons."}, "notes": ["Sites are numbered by element in the order of the structure's list, and are given only where an element's atoms differ by 0.05 e or more.", "A Bader charge is not an oxidation state: in a salt it's usually smaller, and in an alloy it also counts how the atoms share the space.", "Our own script averages the atoms' charges, and gives any maximum of the density on a bond between two like atoms of a non-metal or metalloid to those atoms.", "The values leave out spin–orbit coupling."], "caution": "Some of these results are doubtful; see the notes after them.", "values": {"mean_charges_e": null}, "structure": {"cell": {"a": 8.338, "c": 4.179}, "sites": [["Y", "3f", 0.3968, 0, 0], ["Y", "3g", 0.7644, 0, 0.5], ["Ru", "1a", 0, 0, 0], ["Bi", "2d", "1/3", "2/3", 0.5]], "relaxed_in": "r²SCAN+rVV10", "starting_structure": "a calculated one from the Open Quantum Materials Database"}, "ground_state": {"method": "r²SCAN+rVV10", "program": "our DFT code", "energy_above_hull_meV_per_atom": 7, "magnetic_order": "ferromagnetic"}, "notes_on_the_results": {"notes": ["A run for this analysis departs from the ground state's: a moment differs by 0.40 μB. So one of the two isn't converged, or they are in different states. For that reason its figures, which follow, don't count as the crystal's values.", "Bader charges, in e, as each element's mean: Y +1.29, Ru −3.55 and Bi −2.08.", "Where an element's atoms differ, their charges by site are: Y1 +1.35 and Y2 +1.23.", "The atoms' regions have mean volumes, in Å³, of: Y 20.1, Ru 43.2 and Bi 44.0.", "The remaining notes are on the crystal's structure and ground state.", "DFT often gives a metal weak moments that the real one lacks, so this one's may not be real."]}, "run_times": {"this_property": ["Our DFT code, r²SCAN+rVV10 single point with Bader charges, 2 runs (9 atoms, 432 k-points, spin-polarised): 69 to 88 s each on 16 vCPUs (AMD EPYC)."]}}